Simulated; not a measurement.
{"formula": "Bi2S3", "space_group": "Pnma", "property": "pair of antisites", "of": {"defect": "Bi and S on each other's sites", "charge": 0}, "method": {"name": "r²SCAN+rVV10 supercell, relaxed in a fixed cell", "program": "our DFT code", "known_error": "It wasn't checked against measurement; in seven tests a larger cell changed it by up to 0.34 eV, and may change it by more where the two atoms aren't neighbours or leave their sites."}, "notes": ["Two nearby atoms of unlike elements, from among Bi and S, were exchanged in a supercell of 60 atoms that repeats every 11.1 Å, and all atoms were relaxed in the fixed cell.", "Only the neutral defect was calculated, though in a crystal with a gap a charged one may cost less.", "An element's sites are numbered in the order in which the structure lists them.", "The values leave out spin–orbit coupling.", "The remaining notes are on the crystal's structure and ground state.", "Without spin–orbit coupling, the gap in r²SCAN+rVV10 of a compound of Pb, Bi or Po can be far wider than the real one, as it is in PbTe and Bi₂Te₃.", "With spin–orbit coupling a gap in r²SCAN+rVV10 is usually too narrow, so it needn't be nearer the real one than the gap without."], "caution": "The crystal's structure or ground state is in some doubt; see the notes after the results.", "structure": {"cell": {"a": 11.361, "b": 3.987, "c": 11.076}, "sites": [["Bi", "4c", 0.0132, 0.25, 0.1742], ["Bi", "4c", 0.3393, 0.25, 0.9672], ["S", "4c", 0.0491, 0.25, 0.6286], ["S", "4c", 0.2141, 0.25, 0.3067], ["S", "4c", 0.3784, 0.25, 0.5573]], "relaxed_in": "r²SCAN+rVV10", "starting_structure": "a measured one from the Crystallography Open Database"}, "values": {"energy_to_exchange_two_nearby_atoms_eV": 3.18}, "ground_state": {"method": "r²SCAN+rVV10", "program": "our DFT code", "energy_above_hull_meV_per_atom": 0, "magnetic_order": "none"}, "notes_on_the_results": {"notes": ["The cheapest pair is Bi2–S2 (2.74 Å), whose exchange takes 3.18 eV.", "The mean distance to the atoms that were nearest to each site goes from 2.70 to 2.61 Å with S on Bi2's site and from 2.73 to 3.12 Å with Bi on S2's site. The distances that shorten by 0.4 Å or more, to under 3.6 Å, are 1 S–S from 2.61 to 2.06 Å, 1 Bi–S from 3.57 to 2.75 Å, 1 Bi–S from 3.40 to 2.99 Å, 1 Bi–S from 4.16 to 3.03 Å and 1 S–S from 3.89 to 3.32 Å. Besides, 3 S and 1 Bi move by 0.6 to 1.0 Å.", "The crystal's gap in r²SCAN+rVV10 is 1.60 eV, and the swap leaves 2.0 electrons in it, about 0.4 eV above the valence band. Further filled levels lie up to about 0.3 eV above the valence band.", "A learned potential (PET-OMat) gave DFT its first guesses. It also pushed the atoms around this pair to look for other minima, and the lowest that it reached in that way led DFT to the form that counts. Also relaxed: Bi2–S2 (2.74 Å) from its first guess, 0.03 eV higher; Bi1–S2 (2.71 Å), 0.21 eV higher; Bi2–S1 (2.61 Å) from its first guess, 0.39 eV higher; Bi1–S3 (2.99 Å) from a pushed guess, 0.42 eV higher; Bi1–S3 (2.99 Å) from its first guess, 0.45 eV higher; Bi1–S1 (3.04 Å), 0.46 eV higher; Bi1–S3 (2.68 Å), 0.52 eV higher; Bi2–S1 (2.96 Å) from its first guess, 0.63 eV higher; Bi2–S1 (2.61 Å) from a pushed guess, 0.64 eV higher; Bi2–S3 (3.33 Å), 0.84 eV higher; Bi2–S1 (2.96 Å) from a pushed guess, 0.99 eV higher.", "The remaining notes are on the crystal's structure and ground state.", "Only estimates put some other structures of this formula higher, so one may still be lower. They rest partly on a stored DFT result in ABINIT's r²SCAN, shifted by a fit to the scale of our DFT code's r²SCAN+rVV10, and partly on a structure that a learned potential relaxed, and DFT didn't."]}, "run_times": {"this_property": ["The learned potential PET-OMat, relaxations of a supercell with an antisite pair (60 atoms, 8 defect positions): 39 s on 16 vCPUs (Intel Xeon).", "Our DFT code, r²SCAN+rVV10 relaxation in a fixed cell, 13 runs (60 atoms, 4 k-points): from 2.0 min (6 steps) to 16 min (15 steps) on 16 vCPUs (AMD EPYC), summing to 73 min.", "Our DFT code, r²SCAN+rVV10 single point, 28 runs: from 17 s (20 atoms, 81 k-points) to 4.3 min (60 atoms, 4 k-points, spin-polarised) on 16 vCPUs, summing to 51 min.", "Together these used 33 vCPU-hours.", "Its runs, timed or not, include those on the perfect crystal."]}}